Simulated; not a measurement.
{"material": "amorphous Si₄₉Al₁₇B₁₇Mg₁₇ oxide", "nominal_atomic_percent": {"Al": 6.39, "B": 6.39, "Mg": 6.39, "O": 62.41, "Si": 18.42}, "how_its_cells_were_made": "The learned potential PET-MAD-S 1.6 cooled 6 melts of about 99 atoms (starting temperature 3900 to 4300 K) at 110 to 120 K/ps, with its pressure corrected to DFT's, to 45% of their starting temperature, and then to 300 K in a few ps. VASP, in r²SCAN+rVV10 without spin, then relaxed each glass's atoms and volume at 0 K. Springs kept the hot anions from pairing. So fast a quench leaves more disorder than a real glass has, and the composition may really crystallise or unmix.", "cell": "Number 1 of 6. One cell's values scatter about the glass's.", "atoms_in_the_cell": {"Al": 6, "B": 6, "Mg": 6, "O": 60, "Si": 18}, "structure": {"method": "A learned potential's quench, last relaxed in r²SCAN+rVV10 by our DFT code.", "cubic_cell_side_angstrom": 10.692, "positions_angstrom": {"Al": [[2.56, 8.89, 7.79], [2.11, 2.45, 1.03], [4.48, 5.89, 6.55], [0.66, 10.29, 1.5], [10.17, 1.17, 7.38], [9.98, 8.39, 7.3]], "B": [[9.86, 5.76, 6.85], [7.6, 0.92, 8.24], [8.42, 4.73, 10.28], [10.09, 3.06, 3.79], [7.68, 9.1, 0.82], [8.4, 2.69, 5.57]], "Mg": [[4.91, 3.02, 8.2], [9.0, 6.87, 4.54], [3.22, 10.07, 10.43], [7.61, 6.33, 7.58], [7.03, 9.23, 3.75], [9.24, 7.08, 10.02]], "O": [[1.31, 5.66, 9.23], [10.58, 8.81, 2.03], [2.37, 1.38, 10.38], [4.97, 10.46, 0.17], [10.53, 0.05, 0.07], [9.45, 5.28, 0.46], [10.21, 8.16, 5.38], [3.59, 8.14, 9.01], [1.5, 4.01, 0.59], [9.19, 2.26, 6.54], [4.86, 2.67, 4.37], [8.02, 8.32, 6.93], [7.96, 5.58, 9.38], [5.6, 6.6, 7.74], [8.11, 3.44, 10.52], [1.04, 6.69, 0.81], [6.16, 4.95, 4.34], [4.07, 7.89, 1.47], [1.05, 1.26, 2.13], [5.58, 5.86, 1.93], [2.85, 1.1, 4.11], [4.01, 9.09, 3.74], [0.45, 5.34, 6.69], [6.8, 1.8, 8.85], [5.63, 7.13, 10.28], [3.48, 2.59, 2.07], [2.95, 5.84, 7.24], [5.07, 4.21, 6.53], [9.65, 6.67, 7.89], [9.77, 8.87, 9.05], [7.96, 5.03, 2.57], [8.79, 5.56, 6.03], [8.96, 0.72, 8.7], [7.22, 0.21, 7.15], [0.59, 10.46, 4.2], [7.06, 2.83, 5.8], [5.17, 0.65, 2.77], [0.82, 1.78, 8.17], [10.25, 10.23, 6.63], [2.21, 10.31, 8.69], [0.47, 2.42, 4.39], [2.36, 9.71, 1.56], [7.92, 10.06, 10.51], [8.63, 10.06, 4.38], [7.24, 7.26, 3.71], [1.17, 7.8, 7.57], [5.91, 9.24, 5.55], [3.37, 9.16, 6.31], [4.51, 6.99, 5.22], [3.46, 5.71, 0.22], [5.91, 9.04, 8.3], [1.94, 7.58, 3.09], [6.87, 9.71, 1.83], [8.2, 7.9, 0.79], [5.46, 3.58, 9.96], [3.48, 1.89, 7.98], [6.67, 1.65, 0.88], [8.85, 3.03, 4.31], [10.29, 3.76, 2.62], [10.18, 6.34, 2.87]], "Si": [[4.37, 8.58, 5.24], [6.69, 2.66, 10.31], [4.1, 1.77, 3.28], [6.68, 5.86, 3.11], [9.36, 10.22, 9.83], [1.29, 1.17, 3.77], [5.81, 3.64, 5.19], [0.59, 7.39, 2.2], [3.1, 8.58, 2.52], [5.87, 0.3, 1.32], [4.7, 6.57, 0.79], [5.15, 7.72, 8.86], [2.24, 1.28, 8.73], [6.78, 9.35, 6.97], [10.04, 9.76, 5.02], [1.48, 6.15, 7.7], [1.86, 5.46, 0.05], [9.47, 5.04, 2.07]]}}, "density": {"method": "The volume that VASP's r²SCAN+rVV10 gave after the learned potential's quench.", "known_error": "It was 4% from the measured density (root mean square) in 45 oxide glasses and dense films.", "g_per_cm3": 2.5}, "thermal_conductivity": {"method": "Calculated by the harmonic theory of Allen and Feldman, in r²SCAN+rVV10 without spin, by our plane-wave PAW DFT code. That relaxed the cell's atoms again at its volume, to 0.003 eV/Å, and found its force constants by perturbation theory, at 500 eV and Γ. They were interpolated to 4×4×4 wavevectors, with the long-ranged forces of the Born charges. A mode's diffusivity sums its couplings to the others by the heat flux, and we gave that sum's delta function a Gaussian's standard deviation of 1.6 meV, which is four spacings of the lower half of the modes. The modes have Bose–Einstein statistics, and the structure is frozen at every temperature. Anharmonicity, the long free paths of sound waves, any electrons' heat and a film's interfaces are left out.", "known_error": "It usually reads low, and it failed its check on films. For about 55 bulk oxide glasses at room temperature, it gave a median 0.8 of the measured value, and 0.65 to 1.1 for eight in ten. About a quarter of those were measured as diffusivities, which we multiplied by our own heat capacities. For 19 oxide and nitride films the median was 0.8 too, but that range was 0.5 to 1.6, and it predicted the changes between one laboratory's films no better than assuming none. In–Zn and In–Ga–Zn oxides read 0.45 to 0.75, and no oxide of Hf or Zr could be checked. Other temperatures are nearly unchecked, and the cold values can be much lower still, as Si₃N₄'s was at 100 K.", "at_300_k_w_per_m_k": 0.937, "along_x_y_and_z_at_300_k_w_per_m_k": [1.01, 0.854, 0.944], "by_temperature_w_per_m_k": {"100 K": 0.466, "150 K": 0.652, "200 K": 0.78, "250 K": 0.871, "300 K": 0.937, "400 K": 1.03, "500 K": 1.08, "600 K": 1.11}}, "dielectric_response": {"method": "Perturbation theory in r²SCAN+rVV10 by our DFT code, on a shifted 2×2×2 mesh, with the ions' part from the harmonic modes at Γ. One soft mode can dominate that part in a cell.", "known_error": "These weren't themselves checked against measurements. In 356 oxide cells both constants were a median 2% above those of a method in VASP, whose static constant erred by about 25% against measured oxides. That one was 1.6 to 1.8 times too high for five of nine films with much La or Zr, and only 0.4 to 0.6 of the four highest measured constants, those of Nb₂O₅, SrTa₂O₆, LaLuO₃ and a bismuth borate.", "electronic_dielectric_constant": 2.38, "static_dielectric_constant": 5.5, "mean_born_charges_e": {"Al": 2.73, "B": 2.16, "Mg": 2.02, "O": -1.65, "Si": 3.19}}, "run_times": ["r²SCAN+rVV10 relaxation, perturbation theory with a field and Allen–Feldman sums in our DFT code (96 atoms): 378 s on 16 vCPUs (AMD EPYC)."]}